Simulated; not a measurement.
{"what": "The passage of one Co atom through monolayer h-BN with a single B vacancy, at 6% biaxial tension.", "series": ["Metals through monolayer h-BN with a single B vacancy, at 6% biaxial tension (the metal changes)", "Co through monolayer h-BN with a single B vacancy, under biaxial tension (the strain changes)"], "method": "Plane-wave PAW DFT in our DFT code, with a smooth cutoff about 510 eV, Gaussian smearing of 0.01 eV, a dipole correction and a search for lower electronic states at each minimum and top. Structures, and every value that names no other method, are from r²SCAN+rVV10 on Γ alone, at its own lattice constant. The values of HSE06+rVV10, rev-vdW-DF2, RPBE are single points at those structures, and not their own minima or saddles. HSE06's rVV10 has our DFT code's own fitted damping. RPBE has no dispersion. VASP 6.6.1 repeated r²SCAN+rVV10's single points with its own PAW datasets, at 600 eV. The periodic cell is neutral, with one guest, and the sheet free-standing, with no substrate, metal film or field. Energies are static, with no zero-point or thermal terms, and with collinear spin and no spin–orbit coupling.", "search": "The learned potential PET-MAD-S 1.6 proposed the structures: it dropped the atom on up to ten spots of each face (or of one, where they're alike) and put it at 16 random places in the sheet, all within 2.3 Å of the defect's middle, and relaxed 1 way through, of which 1 had its minima relaxed in DFT. The minima and tops given here were then relaxed in r²SCAN+rVV10, with every atom free and the cell fixed, the tops by a climbing elastic band. The atom was also dropped into the widest channel in r²SCAN+rVV10 itself. The path is the lowest over all those hops, which may be joined through copies by symmetry. Hops that looked far lower than the highest weren't climbed. No path was tried on which the atom stays behind in place of one of the sheet's, so a lower route may exist.", "lab_check": "The barriers are unchecked, as we found no measured one for a metal's passage through a known opening. Against related measurements, mostly on supported sheets or bulk crystals, r²SCAN+rVV10 missed two of our marks. Taking a top under the free atom's energy plus 0.3 eV as passable, it gave 4 of 5 reported outcomes (3 of them inferred with DFT's help), but not the only one that was blocked, Au at bilayer silica. For K on graphene it gave a binding 46% (0.46 eV) stronger, and a height just over 7% lower, than those on graphite, against marks of 25% and 7%. It met our marks on 6 bond lengths in graphene's holes (1.2% off on average; 4 are EXAFS fits of N-doped carbon powders) and on adatoms' sites and magnetism (5 of 6 right, but not Co's site).", "known_errors": "The search can miss a lower path or minimum. A second one, with other random starts and twice the effort, moved 5 of 58 random cases' barriers by over 0.1 eV: one down by 0.4 eV (53%), and four up by 8 to 14%. Another learned potential led DFT to a barrier over 0.1 eV lower in 2 of 27 (by 4 to 5%), and to such a deeper minimum in 1 of 28 (by 7% of its binding). Cells about twice as large moved 10 barriers by 0.05 eV on average (1.5% of their mean, but 45% of the smallest), and their binding energies by up to 7%, though the cases that depend most on the k-mesh weren't among them. In 4 cases VASP, on the same structures, differed by up to 0.02 eV in the barrier (at most 8%) and up to 0.13 eV in the binding energy (29% of that one).", "definitions": "A minimum counts if the guest has pulled none of the sheet's atoms from its place and lies within 3.1 Å of the defect's axis, or else only where no other was found. A landing is the lowest such one that an atom dropped from that side relaxed into, which can lie within the sheet, or at which the proposed paths stopped at over 0.5 Å from the middle on that side, if the way from there has the same top. A barrier is the path's top over that landing, so it leaves out the energy to get away again afterwards. The binding energy is the free atom's and the empty sheet's, less that of the deepest minimum that counts, which needn't lie on the path. A height is over the sheet's middle plane, as that lies about the atom. The solid metal is hcp Co.", "empty_sheet": {"cell": "N36B35", "unstrained_lattice_constant_A": 2.499, "faces_are_alike": true, "widest_straight_channel_radius_to_the_nuclei_A": 1.88, "buckling_A": 0.0, "cell_moment_muB": {"r²SCAN+rVV10": 1.0, "HSE06+rVV10": 1.0, "rev-vdW-DF2": 1.0, "RPBE": 1.0, "r²SCAN+rVV10 in VASP": 1.0}, "highest_filled_and_lowest_empty_level_from_the_upper_vacuum_eV": {"r²SCAN+rVV10": [-6.23, -4.73], "HSE06+rVV10": [-6.78, -4.36]}, "about": "This is the lowest form that was found from starts near the plain cut. One whose atoms have hopped to other sites could be lower.", "largest_move_as_the_opening_relaxed_A": 0.36}, "free_atom_moment_muB": {"r²SCAN+rVV10": 3.0, "HSE06+rVV10": 3.0, "rev-vdW-DF2": 3.0, "RPBE": 3.0, "r²SCAN+rVV10 in VASP": 3.0}, "outcome": "From above the atom relaxes as far as it does from below, so no barrier was found on the way in. What holds it back is the depth of its minimum. In r²SCAN+rVV10 the opening holds the atom 8.0 eV more tightly than the perfect sheet does, so getting away costs more than passing.", "energies": {"barrier_from_above_eV": {"r²SCAN+rVV10": 0.0}, "binding_energy_eV": {"r²SCAN+rVV10": 8.97, "HSE06+rVV10": 8.54, "rev-vdW-DF2": 8.99, "RPBE": 8.02, "r²SCAN+rVV10 in VASP": 8.99}, "deepest_minimum_over_the_solid_metal_eV": {"r²SCAN+rVV10": -4.08}, "deepest_minimum_over_an_adatom_on_the_perfect_sheet_eV": {"r²SCAN+rVV10": -7.97, "HSE06+rVV10": -8.08, "rev-vdW-DF2": -8.2, "RPBE": -7.75}}, "agreement": {"binding_energy": "The 4 functionals span 0.97 eV (11% of r²SCAN+rVV10's value), and agree on the sign."}, "landing_from_above": {"height_A": -0.01, "nearest_neighbours_A": {"N": [1.81, 1.81, 1.81]}, "guest_hirshfeld_moment_muB": 2.85, "guest_bader_charge_e": 1.31, "largest_move_of_a_sheet_atom_A": 0.08, "cell_moment_muB": {"r²SCAN+rVV10": 4.0, "HSE06+rVV10": 4.0, "rev-vdW-DF2": 4.0, "RPBE": 4.0, "r²SCAN+rVV10 in VASP": 4.0}, "highest_filled_and_lowest_empty_level_from_the_upper_vacuum_eV": {"r²SCAN+rVV10": [-6.2, -4.29], "HSE06+rVV10": [-6.75, -3.65]}}, "structures": {"about": "Cartesian positions in Å, from r²SCAN+rVV10, of the guest and of 24 of the sheet's atoms about its way.", "cell": [[15.896, 0.0, 0.0], [-7.948, 13.767, 0.0], [0.0, 0.0, 14.0]], "empty": ["N 1.64 -0.95 0.00", "B -1.37 2.37 0.00", "N -0.01 1.89 0.00", "N -1.35 3.90 0.00", "B 1.37 -2.38 0.00", "N 2.70 -3.12 0.00", "B 2.74 0.00 0.00", "N 4.05 -0.78 0.00", "B 1.37 2.37 0.00", "N 2.67 1.54 0.00", "B 0.00 4.64 0.00", "N 1.35 3.89 0.00", "B 4.01 -2.32 0.00", "B 3.99 2.30 0.00", "N -4.04 -0.78 0.00", "B -4.01 -2.32 0.00", "N -2.70 -3.11 0.00", "B -2.73 0.00 0.00", "N -1.63 -0.94 0.00", "B -3.99 2.31 0.00", "N -2.67 1.54 0.00", "B 0.00 -4.61 0.00", "B -1.36 -2.37 0.00", "N 0.00 -3.09 0.00"], "landing_from_above": ["Co 0.00 0.00 -0.01", "N 1.57 -0.90 0.00", "B -1.35 2.40 0.00", "N 0.00 1.81 0.00", "N -1.35 3.90 0.00", "B 1.41 -2.38 0.00", "N 2.70 -3.12 0.00", "B 2.76 -0.03 0.00", "N 4.06 -0.78 0.00", "B 1.35 2.40 0.00", "N 2.67 1.54 0.00", "B 0.00 4.64 0.00", "N 1.35 3.90 0.00", "B 4.02 -2.32 0.00", "B 3.99 2.30 0.00", "N -4.06 -0.78 0.00", "B -4.02 -2.32 0.00", "N -2.70 -3.12 0.00", "B -2.76 -0.03 0.00", "N -1.57 -0.90 0.00", "B -3.99 2.30 0.00", "N -2.67 1.54 0.00", "B 0.00 -4.60 0.00", "B -1.41 -2.38 0.00", "N 0.00 -3.09 0.00"]}, "run_times": ["relaxation with r²SCAN+rVV10 in our DFT code (2 atoms): 4 s on 8 vCPUs (AMD EPYC).", "starting structures, relaxed by the learned potential PET-MAD-S 1.6 (71 atoms): 71 s on 4 vCPUs (AMD EPYC).", "r²SCAN+rVV10 relaxations in our DFT code, with searches for lower electronic states, 17 runs (71 to 72 atoms): 77 to 244 s each on 16 vCPUs (AMD EPYC).", "a search for resting places and paths, by the learned potential PET-MAD-S 1.6 (72 atoms): 98 s on 8 vCPUs (Intel Xeon).", "single points in our DFT code, with searches for lower electronic states, by r²SCAN+rVV10, rev-vdW-DF2, RPBE, 3 runs (1 to 72 atoms): 139 to 174 s each on 16 vCPUs (AMD EPYC).", "HSE06+rVV10 single point in our DFT code, started from r²SCAN+rVV10's, with searches for lower electronic states, 3 runs (1 to 72 atoms): 19 to 36 s each on one H200.", "r²SCAN+rVV10 relaxation of the solid metal in our DFT code (2 atoms): 12 s on 8 vCPUs (AMD EPYC)."]}